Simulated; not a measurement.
{"step": "CH3CH(CH3)OH* → CH3C(CH3)OH* + H*", "covered_by": "(CH3)3CN*, 5 in the cell, or 2.9 a nm²", "face": "Mo(110)", "about": "Part of a network of reactions for the thermal atomic layer deposition of Mo on itself. The slab was cut from the crystal at rev-vdW-DF2's lattice (a = 3.149 Å), and is 6.7 Å thick, with its lowest 50% of atoms held. In rev-vdW-DF2's tests of this slab with Cl, CO and an adatom, a finer k-mesh than the energies' moved an energy of adsorption by up to 0.03 eV (1.5%), a wider cell (where the site was the same) by 0.02 eV (0.8%), and more held layers by 0.02 eV (0.9%), where the percentages are of those energies' mean size. ", "method": "Plane-wave PAW DFT in our DFT code. rev-vdW-DF2 made the structures and vibrations, from starts that learned potentials proposed, and r²SCAN+rVV10, optB88-vdW and RPBE are single points on those structures. optB88-vdW is close kin to rev-vdW-DF2, so their agreement shows little. RPBE has no dispersion, so it binds large fragments too weakly, to the slab and to each other. A star marks what is adsorbed. Energies are electronic, with no zero-point energy unless they say so. PET-MAD ran with D3 dispersion. The slab is Mo100, with its lowest 50 atoms held, in a cell of 1.75 nm² by 25 Å, with a dipole correction. Its k-mesh is 2×2 shifted for structures and 3×3 for energies, which are extrapolated from a Gaussian smearing of 0.2 eV. Each energy had a search for lower electronic states. rev-vdW-DF2's also tested for a magnet, and the other methods have spin only where it found one. In a bond or a structure the slab's atoms are marked (s) and the layer's (l), and z is from the slab's highest atom under the layer alone. Atoms count as bonded within 1.22 times the sum of their covalent radii plus 0.1 Å, and hollows of different stacking aren't told apart. Wavenumbers are with the slab held still, so by the reduced mass the stretch of a bond to one of its atoms is too low, by up to about half where that atom is much the lighter. The layer is held still too, so the stretch of a heavy atom's bond to one of its light atoms can be several times too low. The layer's copies are spectators, and whatever the equation names is added to them. Every structure has that same count, which stay whole on the slab but are arranged anew, and its energy is taken against the layer alone, as its own search arranged it, which needn't be the lowest way. What is added can squeeze the spectators into the rest of a small cell, which can cost more than on a wide face at this coverage. Only a metal atom that is added, bare or in a complex, may bond to spectators, and not if one of its ligands is their like. Any other bond to one counts as another species, and so as another step. Whether such a layer would form, or last at a process's temperature, isn't tested here. Each reactant and product is at its lowest found, in a cell of its own with the whole layer.", "the_layer_alone_in_rev-vdW-DF2": {"copies_by_their_bonds": {"N to 3 Mo": 5}}, "search": "The learned potential PET-MAD began 18 scans and 40 guesses with the bonds half made, tried tops in 112 further arrangements of the spectators, and refined the lowest. DFT tried 3 of its lowest paths, and a lower one may exist. Moves between sites, of the spectators too, are taken to be faster than the step.", "known_errors": ["Against 15 barriers of small molecules on Ru, Rh, Ir and NiAl, derived from measurements (three are those of functionals that match molecular beams, one of them RPBE), the mean absolute error was 0.41 eV (46% of the mean size) in rev-vdW-DF2, 0.50 (55%) in r²SCAN+rVV10, 0.35 (39%) in optB88-vdW and 0.16 (18%) in RPBE. On average rev-vdW-DF2 put the 7 from the gas 0.56 eV (77%) too low, the 5 splittings on the surface 0.29 eV (31%) too low and the 3 recombinations 0.28 eV (22%) too high. In rev-vdW-DF2, 29 differences between them of over 0.2 eV (0.87 on average) were 58% off, and 86% had the right sign. So rev-vdW-DF2 missed our pass mark (0.2 eV and 25%, with differences under 50% off and 85% right in sign). RPBE met it. Trends between faces are barely tested. No measured case had a halogen, a precursor or a large ligand, or was on Mo or a silicide.", "That check is of clean faces. Among spectators only two values were checked, water's binding among O on Ru and CO's barrier to burning among O on Rh (with 0.44 of a layer, against the measured 0.5), and the mean absolute error was 0.18 eV (20% of the mean size) in rev-vdW-DF2, 0.33 (37%) in r²SCAN+rVV10, 0.18 (21%) in optB88-vdW and 0.27 (30%) in RPBE. These are too few for a pass.", "A lower arrangement may exist. A fragment that is no step's reactant has seldom had such a start.", "Of 161 random states and tops on covered faces, a search twice as long from another seed found one lower by over 0.1 eV for 29 (18%), by 1.12 eV at most, and only a higher one for 25. It found one for 1 of the 2 that had none.", "In 14 random cases with no spin in the narrower cells, VASP's r²SCAN+rVV10 gave the saddles' heights over their two ends within 0.008 eV of this program's on average (1.0% of their mean size), and 0.04 eV at worst."], "outcome": "The top is a saddle that was converged on DFT's forces, with a negative curvature along its mode. DFT relaxations from its two sides gave the structures before and after it. Those could stop at 0.05 eV/Å, so either may be a shelf and no true minimum.", "top_above_the_reactants_eV": {"covered": {"rev-vdW-DF2": 1.3, "r²SCAN+rVV10": 1.31, "optB88-vdW": 1.41, "RPBE": 1.8, "range": "0.50 eV, 34% of their mean size (0.11 eV without RPBE)"}, "clean": {"rev-vdW-DF2": 0.88, "r²SCAN+rVV10": 0.92, "optB88-vdW": 0.95, "RPBE": 1.1}}, "top_above_the_free_molecule_eV": {"covered": {"rev-vdW-DF2": 0.84, "r²SCAN+rVV10": 0.72, "optB88-vdW": 0.8, "RPBE": 2.75, "range": "2.03 eV, 159% of their mean size (0.12 eV without RPBE)", "signs": "agree"}, "clean": {"rev-vdW-DF2": -0.15, "r²SCAN+rVV10": -0.27, "optB88-vdW": -0.13, "RPBE": 0.97}}, "rise_of_the_top_from_the_clean_face_eV": {"rev-vdW-DF2": 0.99, "r²SCAN+rVV10": 0.99, "optB88-vdW": 0.93, "RPBE": 1.79, "range": "0.86 eV, 73% of their mean size (0.06 eV without RPBE)", "signs": "agree"}, "rates": {"about": "By transition-state theory, at kT/h over the highest in free energy of the top and the two sides, with no tunnelling, diffusion or count of equivalent paths. Where two fragments meet, a constant is per site, and is to be multiplied by both coverages. The adsorbate's atoms vibrate harmonically on a rigid slab, with imaginary modes and those under 50 cm⁻¹ raised to that, which understates the entropy of what is loosely bound. They leave out the layer's own vibrations and the entropy of its arrangements. The products apart have no energy here, so no rise to them is counted.", "°C": [200, 300, 400], "forward": {"rev-vdW-DF2_zero_point_change_to_the_top_eV": -0.17, "rev-vdW-DF2_prefactor_over_the_top_at_300_°C_per_s": "6.3e+11", "log10_rate_constant_per_s": {"rev-vdW-DF2": [-0.3, 1.9, 3.4], "r²SCAN+rVV10": [-0.3, 1.8, 3.3], "optB88-vdW": [-1.4, 0.9, 2.6], "RPBE": [-5.6, -2.5, -0.4], "range": [5.3, 4.4, 3.8], "range_without_RPBE": [1.1, 1.0, 0.8]}}, "from_the_gas": {"about": "Of an ideal gas that is trapped at every collision, and then either leaves or takes this step, on 15 sites a nm². It assumes a free way to where the path begins, which may be a ready hole in the layer, so the real chance may be orders of magnitude lower.", "collisions_per_site_and_s_at_10_Pa": [10000.0, 9500.0, 8700.0], "log10_chance_per_collision_if_the_way_in_is_free": {"rev-vdW-DF2": [-12.9, -11.4, -10.3], "r²SCAN+rVV10": [-11.5, -10.3, -9.4], "optB88-vdW": [-12.4, -11.0, -10.0], "RPBE": [-33.2, -28.2, -24.6], "range": [21.7, 17.9, 15.2], "range_without_RPBE": [1.4, 1.1, 0.9]}}}, "in_rev-vdW-DF2": {"apart": {"CH3CH(CH3)OH*": "O to 1 Mo", "H*": "H to 3 Mo"}, "along_the_path": {"before": {"eV_against_the_top_on_the_structures_mesh": -1.24, "parting_C5–H6_Å": 1.1, "bonded": "O to 1 Mo"}, "top": {"eV_against_the_top_on_the_structures_mesh": 0.0, "parting_C5–H6_Å": 1.54, "bonded": "C to 1 Mo; H to 2 Mo; O to 1 Mo"}, "after": {"eV_against_the_top_on_the_structures_mesh": -0.92, "parting_C5–H6_Å": 2.57, "bonded": "C to 1 Mo; H to 3 Mo; O to 2 Mo"}}, "at_the_top": {"bonds_to_the_slab_Å": {"C5–Mo(s)": [2.52], "H6–Mo(s)": [1.82, 2.17], "O11–Mo(s)": [2.31]}, "own_bonds_Å": {"C1–C5": 1.52, "C5–C7": 1.52, "C5–O11": 1.47}, "bader_charge_e": -0.42, "bader_charges_e": {"C1": 0.02, "C5": 0.24, "C7": 0.01, "O11": -1.08}, "work_function_eV": {"the_layer_alone": 3.5, "with_it": 3.24}, "wavenumbers_cm-1": "998i 91 121 140 189 236 264 307 353 371 390 443 510 581 740 893 914 968 1053 1085 1123 1276 1329 1353 1394 1410 1433 1438 1677 2852 2897 2938 2953 3000 3050 3494", "to_the_nearest_spectators_Å": ["H12–H(l) 1.70", "H3–H(l) 1.95", "H8–H(l) 2.17"], "structure_Å": "C1 0.00 0.00 3.02; H2 -0.39 -0.23 4.04; H3 -0.02 -0.91 2.41; H4 1.05 0.31 3.12; C5 -0.79 1.13 2.40; H6 -0.26 2.10 1.33; C7 -0.83 2.30 3.37; H8 0.19 2.60 3.65; H9 -1.34 3.18 2.94; H10 -1.35 2.00 4.30; O11 -2.19 0.73 2.17; H12 -2.77 1.41 2.57; Mo(s) -0.13 0.87 -0.01; Mo(s) -1.12 3.44 -0.14; Mo(s) -2.82 0.78 -0.06; H(l) -3.78 2.02 3.80; H(l) -1.41 -2.14 3.02; H(l) 0.62 4.45 2.61"}}, "notes": ["Some of the clean face's values are from a cell of another width.", "In RPBE the reactant lies above the free molecule at this structure, so barriers and rates from that state mean little there."], "run_times": ["a search for a fragment's layers with the learned potential PET-MAD (226 atoms): 4,236 s on 16 vCPUs (AMD EPYC).", "anneals by molecular dynamics, and relaxations with a learned potential, and not DFT (170 atoms): 142 s on one shared H100.", "relaxations with a learned potential, and not DFT (170 atoms): 2 s on one shared H100.", "rev-vdW-DF2 relaxation of a slab in our DFT code, 4 runs (170 atoms): 277 to 563 s each on 16 vCPUs (AMD EPYC).", "a run of our DFT code that needed more memory, 2 runs (170 to 182 atoms): 297 to 339 s each on 16 vCPUs (AMD EPYC, Intel Xeon).", "rev-vdW-DF2 single point on a slab in our DFT code, with a search for lower electronic states, 2 runs (170 to 182 atoms): 303 to 387 s each on 32 vCPUs (AMD EPYC, Intel Xeon).", "a search for a fragment's poses with the learned potential PET-MAD (112 atoms): 596 s on 16 vCPUs (AMD EPYC).", "a search for a step's saddles with the learned potential PET-MAD, 2 runs (112 to 182 atoms): 2,188 to 4,324 s each on 16 vCPUs (AMD EPYC, Intel Xeon).", "a search for a fragment's poses among spectators with the learned potential PET-MAD (182 atoms): 1,088 s on 16 vCPUs (AMD EPYC).", "rev-vdW-DF2 search for a saddle and its ends in our DFT code, with the learned potential PET-MAD choosing the steps (182 atoms): 2,800 s on 16 vCPUs (AMD EPYC).", "r²SCAN+rVV10 single point on a slab in our DFT code, with a search for lower electronic states, 2 runs (170 to 182 atoms): 345 to 471 s each on 16 vCPUs (AMD EPYC, Intel Xeon).", "optB88-vdW single point on a slab in our DFT code, with a search for lower electronic states, 2 runs (170 to 182 atoms): 108 to 140 s each on 16 vCPUs (AMD EPYC).", "RPBE single point on a slab in our DFT code, with a search for lower electronic states, 2 runs (170 to 182 atoms): 95 to 171 s each on 16 vCPUs (AMD EPYC, Intel Xeon).", "rev-vdW-DF2 single point on a slab in our DFT code, with a search for lower electronic states (170 atoms): 82 s on 16 vCPUs (AMD EPYC).", "rev-vdW-DF2 force constants of an adsorbate by finite differences in our DFT code, 2 runs (182 atoms): 1,334 to 2,055 s each on 16 vCPUs (AMD EPYC, Intel Xeon)."]}